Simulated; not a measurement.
{"formula": "YMo2F11", "space_group": "Ibam", "property": "relaxed structure and formation energy", "method": {"name": "r²SCAN+U (U = 2.7 eV on Mo)", "program": "dft", "known_error": "On oxides and halides with a U in our tests, it missed measured formation enthalpies by 0.03 eV per atom and volumes by 1% on average. Its competing phases and elements may have used any of our builds. Put on one zero, their energies agreed within 0.13 meV per atom in nine of ten, but about one magnetic run in fifty ended in another state."}, "notes": ["A learned potential took the relaxation's first steps, and DFT finished it. No distortion of lower symmetry was looked for, except any that an order of spins or orbitals brings, so the crystal may be unstable against one.", "The hull is built from a list of measured and predicted phases of these elements, in the same method. Most of those were relaxed by a learned potential and then loosely by DFT, which in a few left the potential's cell as it was.", "The energies of the metals with a U, and of O₂, F₂ and Cl₂, each have a shift that is fitted to measured formation enthalpies.", "In our tests on fluorides of Cr and Co, the method favoured the metal's higher valence by about 0.2 eV per metal atom, which bears on the energy above the hull.", "A label such as F1 counts that element's sites, in the structure's order.", "The formation energy is relative to hcp Y (ferromagnetic in r²SCAN, unlike the real metal; the moments lower that metal by about 40 meV per Y atom), Mo's fitted energy and F₂'s fitted energy.", "Our list of phases has no other structure of this formula, so none was compared.", "The gap in r²SCAN+U may be too narrow, but a U on Mo or W can also open a gap in a crystal that is really a metal.", "r²SCAN+U can choose the wrong magnetic order, or give one to a crystal that really has none."], "caution": "Some of these results are doubtful; see the notes after them.", "structure": {"cell": {"a": 7.542, "b": 9.705, "c": 10.578}, "sites": [["Y", "4a", 0, 0, 0.25], ["Mo", "8j", 0.1392, 0.3193, 0], ["F", "4d", 0.5, 0, 0], ["F", "8j", 0.1325, 0.7164, 0], ["F", "16k", 0.0959, 0.185, 0.1395], ["F", "16k", 0.2341, 0.0708, 0.3691]], "relaxed_in": "r²SCAN+U (U = 2.7 eV on Mo)", "before_relaxation": {"source": "a calculated one from the Alexandria database", "space_group": "Ibam", "cell": {"a": 7.705, "b": 9.851, "c": 10.732}, "sites": [["Y", "4a", 0, 0, 0.25], ["Mo", "8j", 0.1412, 0.3189, 0], ["F", "4d", 0.5, 0, 0], ["F", "8j", 0.1318, 0.7154, 0], ["F", "16k", 0.0949, 0.1838, 0.1394], ["F", "16k", 0.2335, 0.071, 0.3678]]}}, "values": {"formation_energy_eV_per_atom": -3.203, "energy_above_hull_meV_per_atom": 6, "band_gap_eV": 2.58, "gap_is_direct": false, "least_direct_gap_eV": 2.61, "density_g_per_cm3": 4.2, "volume_Å3_per_atom": 13.83, "magnetic_order": "antiferromagnetic", "kind_of_order_is_decided_in_this_method": true, "net_moment_μB_per_formula_unit": 0.0, "dimensions_of_bonding": 3, "is_polar": false, "nearest_neighbours_Å": {"Mo–F": 1.99, "Y–F": 2.26}, "neighbours": {"Y": "8 F (4 at 2.26 and 4 at 2.28 Å) [YF₈ square antiprism]", "Mo": "7 F at 1.99 to 2.08 Å", "F1": "2 Mo at 2.04 Å (180° apart)", "F2": "2 Mo at 1.99 and 2.08 Å (160° apart)", "F3": "1 Mo at 2.00 Å and 1 Y at 2.26 Å", "F4": "1 Mo at 1.99 Å and 1 Y at 2.28 Å"}, "lowest_mixture_of_other_formulas": [{"formula": "MoF5", "space_group": "C2/m", "share_of_atoms": 0.429, "formation_energy_eV_per_atom": -2.623, "structure_is_from": "the Materials Project"}, {"formula": "MoF3", "space_group": "R-3c", "share_of_atoms": 0.286, "formation_energy_eV_per_atom": -2.795, "structure_is_from": "the Materials Project"}, {"formula": "YF3", "space_group": "Pnma", "share_of_atoms": 0.286, "formation_energy_eV_per_atom": -4.502, "structure_is_from": "the Materials Project"}], "energy_above_that_mixture_meV_per_atom": 6}, "notes_on_the_results": {"notes": ["Through its 8 F, Y shares corners with 8 Mo. Through its 7 F, Mo shares corners with 4 Y and 3 Mo.", "Occupations of the d shells' natural orbitals, out of 1 for each spin, with U = 2.7 eV on Mo: Mo, majority 0.97 × 2, 0.28, 0.26, 0.23 and minority 0.26, 0.23, 0.20, 0.14 × 2.", "The electrons with a U may settle in several states, and this is the lowest that a search found in this cell.", "The band gap is indirect, from the zone-boundary point k = (0.5, 0, 0.5) to the zone-boundary point k = (0, 0, 1). The least direct gap lies at the zone-boundary point k = (0, 0, 1). Here k is in the reciprocal axes of the conventional cell."]}, "run_times": {"relaxation_and_ground_state": ["The learned potential PET-MAD, first guess at the structure, which DFT may not use (28 atoms): 13 s on 4 vCPUs (AMD EPYC).", "r²SCAN+U single point, 8 runs (28 atoms, spin-polarised): from 14 s (3×3×3 k-mesh, light settings) to 23 s (16 k-points, light settings) on 4 vCPUs (AMD EPYC), summing to 2.6 min.", "r²SCAN+U single point, 8 runs (spin-polarised): from 10 s (28 atoms, 3×3×3 k-mesh, light settings) to 27 s (28 atoms, 96 k-points) on 16 vCPUs (AMD EPYC), summing to 2.5 min.", "r²SCAN+U search for the lowest filling of the orbitals, 2 runs (28 atoms, 2×2×2 k-mesh, spin-polarised, light settings): 18 s to 1.7 min each on 4 vCPUs (AMD EPYC).", "r²SCAN+U relaxation, 2 runs (28 atoms, spin-polarised): 22 s (3×3×3 k-mesh, 6 steps) and 32 s (96 k-points, 4 steps) on 16 vCPUs (AMD EPYC).", "r²SCAN+U single point (28 atoms, 3×3×3 k-mesh, light settings): 59 s on 4 vCPUs (AMD EPYC).", "r²SCAN+U single point with band energies, 2 runs (28 atoms, 96 k-points, spin-polarised): 33 s (bands at 28 k-points) and 45 s (bands at 46 k-points) on 16 vCPUs (AMD EPYC).", "Together these used 98 vCPU-minutes."]}}